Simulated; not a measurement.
{"formula": "SrAu4Zn2", "space_group": "I4/mmm", "property": "Mössbauer parameters", "of": {"nucleus": "197Au"}, "method": {"name": "r²SCAN", "program": "dft", "known_error": "Those of linear gold(I) were 11 to 38% too small, and those of square-planar gold(III) up to 1.9 mm/s off, most of all where the measured one is near zero."}, "notes": ["Spin–orbit coupling is left out, which can move the gradients at and beside Au. In our tests it moved some heavy elements' by next to nothing, and Bi's in Bi₂Se₃ by over half.", "The line was fitted to shifts from −1.47 to +2.45 mm/s, so one outside that range may be further off."], "structure": {"cell": {"a": 7.067, "c": 5.348}, "sites": [["Sr", "2a", 0, 0, 0], ["Au", "8h", 0.3024, 0.3024, 0], ["Zn", "4d", 0, 0.5, 0.25]], "relaxed_in": "r²SCAN", "starting_structure": "a calculated one from the Alexandria database"}, "values": {"sites": {"Au": {"isomer_shift_mm_per_s": null, "quadrupole_splitting_mm_per_s": 1.58, "Vzz_1e21_V_per_m2": 14.9, "asymmetry": 0.14, "Vzz_axis": "at right angles to c (towards a neighbouring Sr)"}}}, "ground_state": {"method": "r²SCAN", "program": "dft", "energy_above_hull_meV_per_atom": 31, "magnetic_order": "none"}, "notes_on_the_results": {"notes": ["The parameters are for atoms at rest. Velocities are for the γ ray of 77.3 keV. The splitting has the sign of eQVzz, for the ground level's tabulated quadrupole moment Q of +547 mb (Stone, IAEA, INDC(NDS)-0833, 2021).", "At Au the isomer shift comes out as +3.36 mm/s.", "By Löwdin's projections in the DFT code, Au's d orbitals hold 9.75 electrons, and dxy + dx²−y² − (dxz + dyz)/2 − dz² is 0.00, with z along the axis of Vzz. These counts move charge from anions to cations, so they compare only between sites with like neighbours, and to about 0.03 electron. A positive imbalance makes Vzz more positive, but uneven p orbitals, which aren't counted, often outweigh it.", "The isomer shift is against a source in Pt, from the density at the nucleus by a straight line that is fitted to the measured shifts of 12 sites. It misses those by nearly a fifth of their range, so the shift isn't given as a value."]}, "run_times": {"this_property": ["r²SCAN single point with electric field gradients (7 atoms, 2,880 k-points): 46 s on 4 vCPUs (Intel Xeon).", "r²SCAN single point with electric field gradients on a coarser k-mesh as a check (7 atoms, 1,372 k-points): 26 s on 4 vCPUs (Intel Xeon).", "r²SCAN single point (7 atoms, 9×9×9 k-mesh): 20 s on 4 vCPUs (AMD EPYC).", "Together these used 6.1 vCPU-minutes."]}}